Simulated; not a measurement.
{"series": "Responses to fields and strains: Fluorite oxides with 1 Al on cation sites and 1 P on cation sites, in a cell of 32 formula units, stress-free", "what_changes": "the host", "about": "These values are gathered from the members' own records, and the series may have further members that aren't given here. A pair of members is compared in the methods that have both. The methods disagree on it if two put it in opposite orders, each by more than any stated margin, and it's otherwise too close to tell if one is within that margin. Signs are counted likewise. A percentage is null where the mean size is within the margin. Agreement between methods doesn't show that they're right.", "quantities": [{"quantity": "the polar phase's mean static permittivity", "methods_and_checks": ["DFT, for one domain at 0 K, from structures that the learned potential PET-MAD proposed. Each functional has its own relaxations. Against measurements, the static permittivity of stress-free cells in r²SCAN+rVV10 had errors of −31 to +145% (8 values) in HfO2 and its alloys and −11 to +27% (6 values) in ZrO2 and its alloys."], "members": [{"member": "Hf0.5Zr0.5O2", "r²SCAN+rVV10": 23.8, "r²SCAN": 25.0, "PBEsol": 24.8, "LDA": 23.2, "HSE06": 24.4}, {"member": "HfO2", "note": "Its own record lists a doubt. Of two searches for the stress-free polar phase, before any neutral vacancy was added, the less distorted cell was kept, which lay 8% of the way to another phase or variant. The other, at 29%, was 9 meV per formula unit lower in r²SCAN+rVV10.", "r²SCAN+rVV10": 21.9, "r²SCAN": 23.0, "PBEsol": 23.3, "LDA": 21.8, "HSE06": 22.6}], "agreement": {"margin": 0.2, "all methods": {"on_each_member's_sign": {"agree": 2, "disagree": 0}, "on_each_pair's_order": {"agree": 1, "disagree": 0}}, "r²SCAN against r²SCAN+rVV10": {"on_each_member's_sign": {"agree": 2, "disagree": 0}, "on_each_pair's_order": {"agree": 1, "disagree": 0}, "mean_difference": 1.15, "mean_absolute_difference_as_percent_of_the_mean_size": 5.0, "mean_absolute_difference_in_changes_between_members_as_percent_of_their_mean_size": 5.3}, "PBEsol against r²SCAN+rVV10": {"on_each_member's_sign": {"agree": 2, "disagree": 0}, "on_each_pair's_order": {"agree": 1, "disagree": 0}, "mean_difference": 1.2, "mean_absolute_difference_as_percent_of_the_mean_size": 5.3, "mean_absolute_difference_in_changes_between_members_as_percent_of_their_mean_size": 21.1}, "LDA against r²SCAN+rVV10": {"on_each_member's_sign": {"agree": 2, "disagree": 0}, "on_each_pair's_order": {"agree": 1, "disagree": 0}, "mean_difference": -0.35, "mean_absolute_difference_as_percent_of_the_mean_size": 1.5, "mean_absolute_difference_in_changes_between_members_as_percent_of_their_mean_size": 26.3}, "HSE06 against r²SCAN+rVV10": {"on_each_member's_sign": {"agree": 2, "disagree": 0}, "on_each_pair's_order": {"agree": 1, "disagree": 0}, "mean_difference": 0.65, "mean_absolute_difference_as_percent_of_the_mean_size": 2.8, "mean_absolute_difference_in_changes_between_members_as_percent_of_their_mean_size": 5.3}}}, {"quantity": "the polar phase's e33, in C/m²", "methods_and_checks": ["DFT, for one domain at 0 K, from structures that the learned potential PET-MAD proposed. Each functional has its own relaxations. Signs are for an axis along the polarisation, as counted from the fluorite structure. This quantity wasn't checked against measurements in HfO2 or ZrO2."], "members": [{"member": "Hf0.5Zr0.5O2", "r²SCAN+rVV10": -1.44, "r²SCAN": -1.49, "PBEsol": -1.33, "LDA": -1.41, "HSE06": -1.58}, {"member": "HfO2", "note": "Its own record lists a doubt. Of two searches for the stress-free polar phase, before any neutral vacancy was added, the less distorted cell was kept, which lay 8% of the way to another phase or variant. The other, at 29%, was 9 meV per formula unit lower in r²SCAN+rVV10.", "r²SCAN+rVV10": -1.44, "r²SCAN": -1.49, "PBEsol": -1.36, "LDA": -1.43, "HSE06": -1.59}], "agreement": {"margin": 0.015, "all methods": {"on_each_member's_sign": {"agree": 2, "disagree": 0}, "on_each_pair's_order": {"agree": 0, "disagree": 0, "too_close_to_tell": 1}}, "r²SCAN against r²SCAN+rVV10": {"on_each_member's_sign": {"agree": 2, "disagree": 0}, "on_each_pair's_order": {"agree": 0, "disagree": 0, "too_close_to_tell": 1}, "mean_difference": -0.05, "mean_absolute_difference_as_percent_of_the_mean_size": 3.5, "mean_absolute_difference_in_changes_between_members_as_percent_of_their_mean_size": null}, "PBEsol against r²SCAN+rVV10": {"on_each_member's_sign": {"agree": 2, "disagree": 0}, "on_each_pair's_order": {"agree": 0, "disagree": 0, "too_close_to_tell": 1}, "mean_difference": 0.095, "mean_absolute_difference_as_percent_of_the_mean_size": 6.6, "mean_absolute_difference_in_changes_between_members_as_percent_of_their_mean_size": null}, "LDA against r²SCAN+rVV10": {"on_each_member's_sign": {"agree": 2, "disagree": 0}, "on_each_pair's_order": {"agree": 0, "disagree": 0, "too_close_to_tell": 1}, "mean_difference": 0.02, "mean_absolute_difference_as_percent_of_the_mean_size": 1.4, "mean_absolute_difference_in_changes_between_members_as_percent_of_their_mean_size": null}, "HSE06 against r²SCAN+rVV10": {"on_each_member's_sign": {"agree": 2, "disagree": 0}, "on_each_pair's_order": {"agree": 0, "disagree": 0, "too_close_to_tell": 1}, "mean_difference": -0.145, "mean_absolute_difference_as_percent_of_the_mean_size": 10.1, "mean_absolute_difference_in_changes_between_members_as_percent_of_their_mean_size": null}}}, {"quantity": "the polar phase's d33 with its plane clamped, in pm/V", "methods_and_checks": ["DFT, for one domain at 0 K, from structures that the learned potential PET-MAD proposed. Each functional has its own relaxations. Signs are for an axis along the polarisation, as counted from the fluorite structure. This quantity wasn't checked against measurements in HfO2 or ZrO2."], "members": [{"member": "Hf0.5Zr0.5O2", "note": "Its own record lists a doubt. The polar phase's softest strain has a modulus of 61 GPa in r²SCAN+rVV10, 47 GPa in r²SCAN, 59 GPa in PBEsol, 70 GPa in LDA and 41 GPa in HSE06, so the constants d that involve it are uncertain.", "r²SCAN+rVV10": -3.77, "r²SCAN": -4.12, "PBEsol": -3.63, "LDA": -3.63, "HSE06": -4.48}, {"member": "HfO2", "note": "Its own record lists a doubt. Of two searches for the stress-free polar phase, before any neutral vacancy was added, the less distorted cell was kept, which lay 8% of the way to another phase or variant. The other, at 29%, was 9 meV per formula unit lower in r²SCAN+rVV10.", "r²SCAN+rVV10": -3.78, "r²SCAN": -3.99, "PBEsol": -3.74, "LDA": -3.76, "HSE06": -4.25}], "agreement": {"margin": 0.05, "all methods": {"on_each_member's_sign": {"agree": 2, "disagree": 0}, "on_each_pair's_order": {"agree": 0, "disagree": 1}}, "r²SCAN against r²SCAN+rVV10": {"on_each_member's_sign": {"agree": 2, "disagree": 0}, "on_each_pair's_order": {"agree": 0, "disagree": 0, "too_close_to_tell": 1}, "mean_difference": -0.28, "mean_absolute_difference_as_percent_of_the_mean_size": 7.4, "mean_absolute_difference_in_changes_between_members_as_percent_of_their_mean_size": null}, "PBEsol against r²SCAN+rVV10": {"on_each_member's_sign": {"agree": 2, "disagree": 0}, "on_each_pair's_order": {"agree": 0, "disagree": 0, "too_close_to_tell": 1}, "mean_difference": 0.09, "mean_absolute_difference_as_percent_of_the_mean_size": 2.4, "mean_absolute_difference_in_changes_between_members_as_percent_of_their_mean_size": null}, "LDA against r²SCAN+rVV10": {"on_each_member's_sign": {"agree": 2, "disagree": 0}, "on_each_pair's_order": {"agree": 0, "disagree": 0, "too_close_to_tell": 1}, "mean_difference": 0.08, "mean_absolute_difference_as_percent_of_the_mean_size": 2.1, "mean_absolute_difference_in_changes_between_members_as_percent_of_their_mean_size": null}, "HSE06 against r²SCAN+rVV10": {"on_each_member's_sign": {"agree": 2, "disagree": 0}, "on_each_pair's_order": {"agree": 0, "disagree": 0, "too_close_to_tell": 1}, "mean_difference": -0.59, "mean_absolute_difference_as_percent_of_the_mean_size": 15.6, "mean_absolute_difference_in_changes_between_members_as_percent_of_their_mean_size": null}}}, {"quantity": "the tetragonal phase's mean static permittivity", "methods_and_checks": ["DFT, for one domain at 0 K, from structures that the learned potential PET-MAD proposed. Each functional has its own relaxations. Against measurements, the static permittivity of stress-free cells in r²SCAN+rVV10 had errors of −31 to +145% (8 values) in HfO2 and its alloys and −11 to +27% (6 values) in ZrO2 and its alloys."], "members": [{"member": "Hf0.5Zr0.5O2", "note": "In r²SCAN+rVV10, r²SCAN, PBEsol and HSE06 the tetragonal cell has distorted with the cell's own period, and only 57 to 67% of the Hf and Zr that could have eight bonds keep them. That can halve its permittivity. The other methods are in a less distorted form. In r²SCAN+rVV10 the tetragonal cell would deform if it were wholly free, so its permittivity is only that of a held cell. The other methods weren't tested for that.", "PBEsol": 42.4, "LDA": 44.6, "HSE06": 39.4}, {"member": "HfO2", "note": "In every method the tetragonal cell has distorted with the cell's own period, and only 53 to 57% of the Hf and Zr that could have eight bonds keep them. That can halve its permittivity.", "r²SCAN+rVV10": 37.3, "r²SCAN": 37.8, "PBEsol": 37.7, "LDA": 33.6, "HSE06": 35.6}]}, {"quantity": "the monoclinic phase's mean static permittivity", "methods_and_checks": ["DFT, for one domain at 0 K, from structures that the learned potential PET-MAD proposed. Each functional has its own relaxations. Against measurements, the static permittivity of stress-free cells in r²SCAN+rVV10 had errors of −31 to +145% (8 values) in HfO2 and its alloys and −11 to +27% (6 values) in ZrO2 and its alloys."], "members": [{"member": "Hf0.5Zr0.5O2", "r²SCAN+rVV10": 18.5, "r²SCAN": 19.0, "PBEsol": 19.2, "LDA": 18.1, "HSE06": 18.4}, {"member": "HfO2", "r²SCAN+rVV10": 17.5, "r²SCAN": 18.0, "PBEsol": 18.5, "LDA": 17.5, "HSE06": 17.6}], "agreement": {"margin": 0.2, "all methods": {"on_each_member's_sign": {"agree": 2, "disagree": 0}, "on_each_pair's_order": {"agree": 1, "disagree": 0}}, "r²SCAN against r²SCAN+rVV10": {"on_each_member's_sign": {"agree": 2, "disagree": 0}, "on_each_pair's_order": {"agree": 1, "disagree": 0}, "mean_difference": 0.5, "mean_absolute_difference_as_percent_of_the_mean_size": 2.8, "mean_absolute_difference_in_changes_between_members_as_percent_of_their_mean_size": 0.0}, "PBEsol against r²SCAN+rVV10": {"on_each_member's_sign": {"agree": 2, "disagree": 0}, "on_each_pair's_order": {"agree": 1, "disagree": 0}, "mean_difference": 0.85, "mean_absolute_difference_as_percent_of_the_mean_size": 4.7, "mean_absolute_difference_in_changes_between_members_as_percent_of_their_mean_size": 30.0}, "LDA against r²SCAN+rVV10": {"on_each_member's_sign": {"agree": 2, "disagree": 0}, "on_each_pair's_order": {"agree": 1, "disagree": 0}, "mean_difference": -0.2, "mean_absolute_difference_as_percent_of_the_mean_size": 1.1, "mean_absolute_difference_in_changes_between_members_as_percent_of_their_mean_size": 40.0}, "HSE06 against r²SCAN+rVV10": {"on_each_member's_sign": {"agree": 2, "disagree": 0}, "on_each_pair's_order": {"agree": 1, "disagree": 0}, "mean_difference": 0.0, "mean_absolute_difference_as_percent_of_the_mean_size": 0.6, "mean_absolute_difference_in_changes_between_members_as_percent_of_their_mean_size": 20.0}}}]}